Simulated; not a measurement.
{"formula": "C6H10CdN4O8S2", "space_group": "P2_1/c", "property": "band gap", "method": {"name": "HSE06, without phonons or spin–orbit coupling, but for the values that name the coupling", "program": "dft", "known_error": "In our tests on crystals other than halides to which it gave 4 to 6 eV, HSE06 missed 14 measured band gaps by 0.4 eV on average, nearly always too narrow, and 28 edges of absorption by as much, either way."}, "notes": ["Coordinates of k are in the reciprocal axes of the conventional cell."], "values": {"band_gap_eV": 5.97, "gap_type": "indirect, but nearly direct", "valence_top_at": "zone-boundary point k = (0, 0.5, 0)", "conduction_bottom_at": "zone-boundary point k = (0.5, 0, 0)", "least_direct_gap_eV": 5.98, "least_direct_gap_at": "zone-boundary point k = (0.5, 0, 0)", "band_gap_with_spin_orbit_eV": 5.97}, "structure": {"cell": {"a": 8.684, "b": 10.02, "c": 7.388, "beta": 99.04}, "sites": [["Cd", "2a", 0, 0, 0], ["C", "4e", 0.1189, 0.1943, 0.5798], ["C", "4e", 0.2526, 0.1151, 0.621], ["C", "4e", 0.3773, 0.2005, 0.613], ["O", "4e", 0.1042, 0.5733, 0.2475], ["O", "4e", 0.2142, 0.605, 0.6671], ["O", "4e", 0.2793, 0.6374, 0.0399], ["O", "4e", 0.3866, 0.5601, 0.3458], ["N", "4e", 0.1589, 0.1811, 0.0475], ["N", "4e", 0.3159, 0.1795, 0.0689], ["H", "4e", -0.0018, 0.1672, 0.5733], ["H", "4e", 0.2283, 0.6153, 0.8002], ["H", "4e", 0.244, 0.6894, 0.6165], ["H", "4e", 0.374, 0.0929, 0.0537], ["H", "4e", 0.5015, 0.1842, 0.6354], ["S", "4e", 0.2585, 0.5499, 0.1947]], "relaxed_in": "r²SCAN+rVV10", "starting_structure": "a measured one from the Crystallography Open Database"}, "ground_state": {"method": "r²SCAN+rVV10", "program": "dft", "energy_above_hull_meV_per_atom": 211, "band_gap_eV": 4.96, "magnetic_order": "none"}, "notes_on_the_results": {"notes": ["Spin–orbit coupling doesn't change the gap in r²SCAN on this structure, and so is taken not to change HSE06's."]}, "run_times": {"this_property": ["HSE06 single point with band energies (62 atoms, 12 k-points, bands at 6 k-points): 45 s on 16 vCPUs (AMD EPYC).", "r²SCAN single point, 2 runs (62 atoms): 10 s (16 k-points) and 14 s (60 k-points) on 16 vCPUs.", "r²SCAN single point with band energies, 3 runs (62 atoms, 16 k-points): from 15 s (bands at 20 k-points) to 39 s (bands at 69 k-points) on 16 vCPUs (AMD EPYC), summing to 71 s.", "r²SCAN+SOC single point with band energies (62 atoms, 16 k-points, with a search for the band edges over many further k-points): 32 s on 16 vCPUs (AMD EPYC).", "Together these used 46 vCPU-minutes.", "Of these, the runs added for a study of the band edges with spin–orbit coupling (methods run: r²SCAN, r²SCAN+SOC) used 34 vCPU-minutes.", "A calculation may also rest on runs that weren't added for it."]}}